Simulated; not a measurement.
{"material": "A monolayer of In₂Se₃, of α-In₂Se₃'s type, at +2% biaxial strain", "series": ["A monolayer of In₂Se₃: the biaxial strain changes"], "method": "Plane-wave PAW DFT in VASP, with static nuclei and a dipole correction, for a free-standing layer. It's relaxed in r²SCAN+rVV10 at 500 eV and 9×9 k-points, and everything is relaxed again in each of r²SCAN, PBEsol and LDA. The strain is from each method's own relaxed lattice (positive is tensile), and is held. No larger cell was tried, so an antipolar or other form could lie lower. HSE06 gives single points on the r²SCAN+rVV10 structures, at 350 eV and 6×6 k-points. Levels are generalised Kohn–Sham ones, on the mesh and the lines of symmetry, or for HSE06 on its mesh and at the main method's edges and valleys. Spin–orbit coupling is left out unless it's named, and starts with spin were tried in r²SCAN+rVV10. The layer's type of structure is assumed, and it may never have been made in that form. The polar form is tested by shaking it and relaxing it again without symmetry, in one cell. A reversal is the same in every cell, on the polar form's lattice. Its path is a climbing-image elastic band without symmetry, by way of the lowest of several forms that lie midway between the polarities. Any other of those that lies under that band's top gets a band too, and the lowest top, to within 1%, is the barrier. It's tested for a lower way beside it, by its curvatures or, if it's a midway form, by a shake. HSE06's barrier is only the highest of its energies at the summits and wells of r²SCAN+rVV10's path, and not its own saddle's. Real layers switch by nuclei and moving walls, so the barrier gives no coercive field or Curie temperature. The FFT grids are set by hand, so that compared runs share them, and VASP warns wherever one is under its accurate size.", "definitions": "The cell is hexagonal, with 5 atoms. In the polar form the planes are stacked as AbBcA from the bottom, so that the lower metal is fourfold and the upper one sixfold, and reversal swaps those. The polar shift is the middle anion's height over the metals' mean. A metal counts as sixfold if its second distance to that anion is under 1.38 times its first, unless both metals' are over 1.3 times and they have slid over 0.3 of the lattice constant from the stacking AbCaB. The potential's step is the electrostatic potential in the vacuum above less that below, and so is positive where the dipole points up. An electron's vacuum level is that much higher below than above. The polarisation is the dipole per area, which is ε₀ times the step. The barrier is the top of the path over the polar form, with that form's lattice held.", "known_errors": ["Against measurements, r²SCAN+rVV10's mean absolute error, as a share of their mean, is 0.4% for lattice constants (16 values; 8% in changes between like cases, with 15 of 16 the right way; mark met); 21% for polar displacements in the types of NbOI₂ and CuInP₂S₆ (8 values, mostly too low; 33% in changes between like cases, with 5 of 5 the right way; mark missed); 5% for the metals' pairing in NbOI₂'s type (3 values, mostly too high; 16% in changes between like cases, with 3 of 3 the right way; mark met); and it's right on whether one cell is polar, antipolar or centred for 17 of 17 compounds (mark met). The marks are our own, and were set beforehand. Nearly all those measurements are of bulk crystals, and some at room temperature. They don't include the lattices of SnS, SnSe, GeS or GeSe, on which the methods differ far more.", "Polarisations and barriers weren't checked against measurements. In an early sample of these monolayers, r²SCAN+rVV10's barriers differ from the RPA's by 4.6% (4 cases, mostly above, and 8% at worst). A barrier depends steeply on the lattice. Repeats with other shakes and four times the search found no lower form, and moved the relaxed barriers by up to 0.2 meV a cell in SnS, GeSe and In₂Se₃, and 2.5 meV (0.9%) in CuInP₂S₆.", "In an early sample, Quantum ESPRESSO differs from VASP by 0.1% (2 cases, mostly below, and 0.8% at worst) in the polarisation, and 3.0% (2 cases, and 47% at worst) in the barrier. Each such percentage is the sum of the differences' sizes over the sum of the values'. A later case can differ by more than the sample's worst.", "Band edges and gaps weren't checked against measurements. These methods' gaps, HSE06's included, are usually under a free layer's quasiparticle gap."], "verdict": {"r²SCAN+rVV10": "The polar form is a local minimum.", "r²SCAN": "The polar form is a local minimum.", "PBEsol": "The polar form is a local minimum.", "LDA": "The polar form is a local minimum.", "methods_agree_on_whether_it_has_a_stable_polar_form": "yes"}, "form_relaxed_from_a_polar_start": {"r²SCAN+rVV10": {"lattice_A": [4.112], "thickness_A": 6.65, "polar_shift_A": 0.426}, "r²SCAN": {"lattice_A": [4.134], "thickness_A": 6.63, "polar_shift_A": 0.427}, "PBEsol": {"lattice_A": [4.104], "thickness_A": 6.64, "polar_shift_A": 0.444}, "LDA": {"lattice_A": [4.064], "thickness_A": 6.59, "polar_shift_A": 0.442}, "r²SCAN+rVV10_bonds_A": ["In: 1 Se at 2.51, 3 Se at 2.66", "In: 3 Se at 2.70, 3 Se at 2.90"], "tension_along_x_and_y_N_per_m": {"r²SCAN+rVV10": [1.94, 1.94], "r²SCAN": [1.89, 1.89], "PBEsol": [1.76, 1.76], "LDA": [1.85, 1.85]}, "polarisation_pC_per_m": {"r²SCAN+rVV10": -11.71, "r²SCAN": -11.52, "PBEsol": -10.61, "LDA": -10.92, "HSE06": -12.0}, "potential's_step_V": {"r²SCAN+rVV10": -1.323, "r²SCAN": -1.301, "PBEsol": -1.198, "LDA": -1.233, "HSE06": -1.355}, "gap_eV": {"r²SCAN+rVV10": 1.115, "r²SCAN": 1.099, "PBEsol": 0.725, "PBEsol with spin–orbit coupling": 0.715, "LDA": 0.682, "HSE06": 1.466}, "valence_and_conduction_edges_against_the_vacuum_above_eV": {"r²SCAN+rVV10": [-6.808, -5.694], "r²SCAN": [-6.805, -5.707], "PBEsol": [-6.439, -5.713], "PBEsol with spin–orbit coupling": [-6.416, -5.701], "LDA": [-6.599, -5.917], "HSE06": [-7.06, -5.594]}, "their_places": {"r²SCAN+rVV10": ["0.35 of the way from Γ to M", "Γ"], "PBEsol with spin–orbit coupling": ["0.35 of the way from Γ to M", "Γ"], "HSE06": ["0.35 of the way from Γ to M", "Γ"]}}, "other_forms'_energies_on_that_lattice_meV_per_cell": {"with sixfold metals and the middle anion centred (AbCaB)": {"r²SCAN+rVV10": 169.85, "r²SCAN": 235.76, "PBEsol": 150.19, "LDA": 122.34, "HSE06": 285.67}, "with sixfold metals and the middle anion off-centre": {"r²SCAN+rVV10": 56.38, "r²SCAN": 101.47, "PBEsol": 51.48, "LDA": 33.31}, "polar, but stacked as AbBaC": {"r²SCAN+rVV10": 4.79, "r²SCAN": 4.27, "PBEsol": 6.12, "LDA": 7.42}}, "reversal_with_the_lattice_held": {"barrier_meV_per_cell": {"r²SCAN+rVV10": 60.64, "r²SCAN": 101.47, "PBEsol": 62.36, "LDA": 57.33, "HSE06": 119.89}, "methods_agree_that_the_top_is_above_the_polar_form": "yes", "route": {"r²SCAN+rVV10": "By the form with sixfold metals and the middle anion off-centre, which is its top to within 0.5 meV.", "r²SCAN": "By the form with sixfold metals and the middle anion off-centre, which is its top to within 0.5 meV.", "PBEsol": "By the form with sixfold metals and the middle anion off-centre, with a top on each side of that.", "LDA": "By the form with sixfold metals and the middle anion off-centre, with a top on each side of that."}, "r²SCAN+rVV10_path": {"note": "The second half is the first one's image.", "distance_over_all_atoms_A": [0.0, 0.27, 0.55, 0.83, 1.12, 1.4, 1.69, 2.01, 2.3, 2.55], "energy_meV_per_cell": [0.0, 4.7, 14.8, 28.9, 43.4, 53.4, 58.9, 58.7, 60.0, 60.6], "polar_shift_A": [0.43, 0.42, 0.4, 0.37, 0.33, 0.27, 0.21, 0.13, 0.06, 0.0], "potential's_step_V": [-1.32, -1.33, -1.28, -1.21, -1.12, -0.97, -0.79, -0.58, -0.33, 0.0], "bonds_at_the_top_A": ["In: 1 Se at 2.65, 1 Se at 2.67, 1 Se at 2.69, 1 Se at 2.74, 1 Se at 3.11, 1 Se at 3.44"], "largest_force_left_at_the_top_eV_per_A": 0.002}}, "r²SCAN+rVV10_structure_relaxed_from_a_polar_start": {"cell_A": [[3.5608, -2.0558, 0.0], [3.5608, 2.0558, 0.0], [0.0, 0.0, 21.0]], "fractional_positions": {"Se": "0.0000 0.0000 0.3417; 0.3333 0.3333 0.5184; 0.0000 0.0000 0.6583", "In": "0.3333 0.3333 0.3987; 0.6667 0.6667 0.5975"}}, "run_times": ["r²SCAN+rVV10 relaxation in VASP, 5 runs (5 atoms): 114 to 291 s each on 8 vCPUs (AMD EPYC).", "r²SCAN+rVV10 single point and bands in VASP (5 atoms): 82 s on 16 vCPUs (AMD EPYC).", "r²SCAN+rVV10 relaxation in VASP, 5 runs (5 atoms): 365 to 991 s each on 16 vCPUs (AMD EPYC, Intel Xeon).", "r²SCAN+rVV10 elastic band in VASP (5 atoms): 1,127 s on 32 vCPUs (AMD EPYC).", "r²SCAN relaxation in VASP, 4 runs (5 atoms): 97 to 171 s each on 8 vCPUs (AMD EPYC, Intel Xeon).", "r²SCAN single point and bands in VASP (5 atoms): 141 s on 16 vCPUs (AMD EPYC).", "r²SCAN relaxation in VASP, 5 runs (5 atoms): 403 to 1,827 s each on 16 vCPUs (AMD EPYC).", "r²SCAN elastic band in VASP (5 atoms): 1,258 s on 32 vCPUs (AMD EPYC).", "PBEsol relaxation in VASP, 10 runs (5 atoms): 39 to 747 s each on 8 vCPUs (AMD EPYC, Intel Xeon).", "PBEsol single point and bands in VASP (5 atoms): 52 s on 8 vCPUs (Intel Xeon).", "PBEsol single point and bands with spin–orbit coupling in VASP (5 atoms): 206 s on 16 vCPUs (AMD EPYC).", "PBEsol elastic band in VASP (5 atoms): 575 s on 32 vCPUs (AMD EPYC).", "LDA relaxation in VASP, 10 runs (5 atoms): 50 to 749 s each on 8 vCPUs (AMD EPYC, Intel Xeon).", "LDA single point and bands in VASP (5 atoms): 53 s on 8 vCPUs (Intel Xeon).", "LDA elastic band in VASP (5 atoms): 674 s on 32 vCPUs (AMD EPYC).", "HSE06 single point in VASP, 5 runs (5 atoms): 189 to 531 s each on 32 vCPUs (AMD EPYC).", "r²SCAN+rVV10 single points with spin in VASP (5 atoms): 341 s on 16 vCPUs (Intel Xeon).", "r²SCAN+rVV10 single points with spin in VASP (5 atoms): 268 s on 8 vCPUs (AMD EPYC)."]}